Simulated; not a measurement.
{"formula": "Sr3CuAg3", "space_group": "C2/m", "property": "Bader charges", "method": {"name": "r²SCAN, with Bader's analysis of the density", "program": "our DFT code", "known_error": "In our tests on over 100 crystals, our DFT code's and VASP's mean charges of an element differed by 0.01 e in the median, and by about 0.3 e at most, in perchlorates, where our DFT code's match a calculation with all the electrons."}, "notes": ["Sites are numbered by element in the order of the structure's list, and are given only where an element's atoms differ by 0.05 e or more.", "A Bader charge is not an oxidation state: in a salt it's usually smaller, and in an alloy it also counts how the atoms share the space.", "Our own script averages the atoms' charges, and gives any maximum of the density on a bond between two like atoms of a non-metal or metalloid to those atoms.", "Electrons between the atoms, as in an electride, count as an atom's unless the density has a maximum there."], "values": {"mean_charges_e": {"Sr": 1.32, "Cu": -0.62, "Ag": -1.11}, "charges_of_unlike_sites_e": {"Sr1": 1.3, "Sr2": 1.28, "Sr3": 1.37, "Ag1": -0.83, "Ag2": -1.22, "Ag3": -1.29}, "mean_basin_volumes_Å3": {"Sr": 22.4, "Cu": 24.6, "Ag": 36.0}}, "structure": {"cell": {"a": 11.656, "b": 4.463, "c": 16.331, "beta": 109.88}, "sites": [["Sr", "4i", 0.0318, 0, 0.2667], ["Sr", "4i", 0.1767, 0, 0.5789], ["Sr", "4i", 0.3262, 0, 0.9024], ["Cu", "4i", 0.3909, 0, 0.1229], ["Ag", "4i", 0.0632, 0, 0.9416], ["Ag", "4i", 0.3228, 0, 0.2618], ["Ag", "4i", 0.4681, 0, 0.5782]], "relaxed_in": "r²SCAN", "starting_structure": "a calculated one from the Alexandria database"}, "ground_state": {"method": "r²SCAN", "program": "our DFT code", "energy_above_hull_meV_per_atom": 31, "magnetic_order": "none"}, "run_times": {"this_property": ["Our DFT code, r²SCAN single point with Bader charges (14 atoms, 225 k-points): 20 s on 16 vCPUs (AMD EPYC)."]}}